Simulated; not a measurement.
{"formula": "MnCr2VO8", "space_group": "Cmmm", "property": "magnetocrystalline anisotropy and orbital moments", "method": {"name": "r²SCAN with spin–orbit coupling, by second variation with a local stand-in for r²SCAN's exchange–correlation kernel in the spins' response", "program": "dft", "known_error": "On 20 ferromagnetic metals in our tests, given their measured structures and orders, it had the measured easy direction for 15 and the anisotropy constant within a factor of two for 10, but another order can reverse its sign."}, "notes": ["These values belong to the calculated collinear order, which may well not be the real one, and another order would have others.", "The finest k-mesh has 3,360 points, with 73 empty bands and a smearing of 0.1 eV.", "An element's sites are numbered as they come in the structure.", "The remaining notes are on the crystal's structure and ground state.", "r²SCAN+U can choose the wrong magnetic order, or give one to a crystal that really has none."], "caution": "The crystal's structure or ground state is in some doubt; see the notes after the results.", "values": {"anisotropy_constant_MJ_per_m3": null}, "structure": {"cell": {"a": 6.266, "b": 6.337, "c": 5.768}, "sites": [["Mn", "2a", 0, 0, 0], ["Cr", "4l", 0, 0.5, 0.2488], ["V", "2d", 0, 0, 0.5], ["O", "4g", 0.2997, 0, 0], ["O", "4h", 0.3009, 0, 0.5], ["O", "8n", 0, 0.1919, 0.2544]], "relaxed_in": "r²SCAN+U (U = 1.7 eV on Mn, 1 eV on Cr and 1 eV on V)", "starting_structure": "a calculated one from the Alexandria database"}, "ground_state": {"method": "r²SCAN+U", "program": "dft", "energy_above_hull_meV_per_atom": 46, "magnetic_order": "ferrimagnetic", "kind_of_order_is_decided_in_this_method": false}, "notes_on_the_results": {"notes": ["None of the figures below is given as a value, since it is an oxide or a halide that comes out as a metal, which is often false and then spoils the anisotropy.", "Spin–orbit coupling is added to the collinear state by second variation. In r²SCAN the spin moments within atomic spheres are Mn −2.33, Cr 1.99, V 0.27, O1 −0.07, O2 −0.07, O3 −0.05 μB. This calculation leaves out the U, so its moments and gap differ from the ground state's. The net spin moment gives μ₀M = 0.20 T. The magnetic atoms are taken to be those of Mn and Cr.", "The easiest direction comes out as b. Spins along c cost 0.0041 meV per magnetic atom more, and along a, the hardest, 0.0486. The barrier between the first two is K = 0.0172 MJ/m³, to within about 0.0033 from the k-points and their smearing.", "Orbital moments within atomic spheres, in second variation, with the spins along b and then along c, and positive where parallel to the atom's spin: Mn −0.016 and −0.013; Cr −0.032 and −0.031; V −0.006 and −0.009; O1 0.000 and 0.003 μB.", "In the calculated order, spins are parallel out to 2.90 Å, and opposed in all of the Cr–Mn pairs at 3.45 Å and in all at 3.48 Å. The real crystal's pattern can be another.", "The remaining notes are on the crystal's structure and ground state.", "The magnetic order is undecided, since the lowest states are too close to rank with confidence.", "The crystal comes out as a metal with its U, which suits insulators: a U favours moments, and an order of charges or orbitals that would open a gap can be missed."]}, "run_times": {"this_property": ["r²SCAN single point with force-theorem magnetic anisotropy, 2 runs (12 atoms, 420 k-points, spin-polarised): 30 s and 88 s (3,360-point k-mesh for the non-self-consistent bands) on 16 vCPUs (AMD EPYC).", "pymatgen, Ewald sums of magnetic dipoles: 2 s on 4 vCPUs (AMD EPYC).", "Together these used 32 vCPU-minutes."]}}